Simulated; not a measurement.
{"formula": "Na2CeN2", "space_group": "P-3m1", "property": "refractive index and optical absorption", "method": {"name": "r²SCAN+rVV10 by independent particles, moved to HSE06's gap, without excitons, local fields, phonons or spin–orbit coupling", "program": "dft", "known_error": "In our tests on 54 crystals with direct gaps over 1.2 eV, it missed the refractive index measured below the gap by 3% on average, while Abbe numbers were about a quarter too high, and absorption near the edge was often only half the measured."}, "notes": ["r²SCAN+rVV10 misplaces the f levels of Ce, so the transitions from or to them are unreliable.", "The onsets share the error of HSE06's gap. In our three tests on gaps that end in an empty f level, HSE06 without spin–orbit coupling lay 0 to 1.1 eV above the measured optical gap.", "Coordinates of k are in the reciprocal axes of the conventional cell.", "The remaining notes are on the crystal's structure and ground state.", "The gap in r²SCAN+rVV10 is typically 20 to 30% too narrow, by our tests."], "caution": "The crystal's structure or ground state is in some doubt; see the notes after the results.", "values": {"refractive_index_at_long_wavelengths": 2.52, "electronic_permittivity": 6.34, "refractive_index_at_589_nm": 2.77, "refractive_index_at_589_nm_by_polarisation": {"across c": 2.89, "along c": 2.51}, "birefringence_at_long_wavelengths": 0.272, "birefringence_at_589_nm": 0.381, "abbe_number": 6.3, "onset_of_direct_absorption_at_1_per_μm_eV": 2.87, "onset_above_band_gap_eV": 0.06, "onset_of_direct_absorption_at_10_per_μm_eV": 2.98, "direct_absorption_at_589_nm_per_μm": 0, "efficiency_of_an_ideal_solar_cell_0.5_μm_thick_by_direct_absorption_percent": 6.0}, "structure": {"cell": {"a": 3.704, "c": 6.266}, "sites": [["Na", "2d", "1/3", "2/3", 0.3717], ["Ce", "1a", 0, 0, 0], ["N", "2d", "1/3", "2/3", 0.8107]], "relaxed_in": "r²SCAN+rVV10", "starting_structure": "a calculated one from the Alexandria database"}, "ground_state": {"method": "r²SCAN+rVV10", "program": "dft", "energy_above_hull_meV_per_atom": 62, "magnetic_order": "none"}, "notes_on_the_results": {"notes": ["Every transition is moved up by 1.08 eV, which makes the least direct gap 2.87 eV, as in HSE06. The band gap in HSE06 is 2.82 eV, and without phonons nothing is absorbed between the two.", "The transition across r²SCAN+rVV10's least direct gap, at a point near k = (0.19, 0.21, 0.49), is weak: its Kane energy 2|p|²/m is 0.04 eV, as a mean over polarisations (0.06 across c and 0.00 along c). The first transition at that point whose mean Kane energy is 1 eV or more lies 2.39 eV higher.", "Up to 10 eV, the mean ε₂, smoothed by 0.1 eV, has 5 peaks, of which the lowest in energy and the most prominent are 7.8 at 3.2 eV, 9.4 at 4.0 eV, 8.9 at 5.1 eV and 4.7 at 8.4 eV.", "Sunlight (AM1.5G) offers 3.0 mA/cm² above the band gap of 2.82 eV, of which a film 500 nm thick on a mirror, with no reflection at its front, absorbs 2.6 by direct transitions. With only the radiative loss of a perfect absorber with that gap, a film's efficiency would be 6.0%.", "The remaining notes are on the crystal's structure and ground state.", "The crystal's strongest bonds, judged by their lengths, formed layers before its relaxation, and now form a three-dimensional network."]}, "run_times": {"this_property": ["HSE06 single point with band energies (5 atoms, 144 k-points, bands at 3 k-points): 19 s on 16 vCPUs (Intel Xeon).", "r²SCAN+rVV10 single point with independent-particle optics (5 atoms, 288 k-points, 49 bands, k·p interpolation between the k-points): 32 s on 4 vCPUs (Intel Xeon).", "r²SCAN+rVV10 single point with independent-particle optics (5 atoms, 288 k-points, 1 k-point for the optics, 21 empty bands): 14 s on 4 vCPUs (Intel Xeon).", "Together these used 8.1 vCPU-minutes."]}}